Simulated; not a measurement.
{"formula": "Ba2LaFe3O9", "space_group": "P-3m1", "property": "relaxed structure and formation energy", "method": {"name": "r²SCAN+U (U = 2.5 eV on Fe)", "program": "dft", "known_error": "On oxides and halides with a U in our tests, it missed measured formation enthalpies by 0.03 eV per atom and volumes by 1% on average. Its competing phases and elements may have used any of our builds. Put on one zero, their energies agreed within 0.13 meV per atom in nine of ten, but about one magnetic run in fifty ended in another state."}, "notes": ["A learned potential took the relaxation's first steps, and DFT finished it. No distortion of lower symmetry was looked for, except any that an order of spins or orbitals brings, so the crystal may be unstable against one.", "The hull is built from a list of measured and predicted phases of these elements, in the same method. Most of those were relaxed by a learned potential and then loosely by DFT, which in a few left the potential's cell as it was.", "The energies of the metals with a U, and of O₂, F₂ and Cl₂, each have a shift that is fitted to measured formation enthalpies.", "A label such as Fe1 counts that element's sites, in the structure's order.", "The formation energy is relative to bcc Ba, double hcp La, Fe's fitted energy and O₂'s fitted energy.", "Our list of phases has no other structure of this formula, so none was compared.", "The relaxed crystal is itself among the listed phases, one from the Materials Project.", "Its gap is called direct or indirect in the zone of the magnetic cell, which is twice as large as the crystal's primitive cell and folds its bands.", "In our tests on oxides, the gap in r²SCAN with a U missed measured ones by 0.5 eV on average, and was about as often too wide as too narrow.", "r²SCAN+U can choose the wrong magnetic order, or give one to a crystal that really has none."], "caution": "Some of these results are doubtful; see the notes after them.", "structure": {"cell": {"a": 5.577, "c": 6.817}, "sites": [["Ba", "2d", "1/3", "2/3", 0.3364], ["La", "1a", 0, 0, 0], ["Fe", "1b", 0, 0, 0.5], ["Fe", "2d", "1/3", "2/3", 0.8317], ["O", "3e", 0.5, 0, 0], ["O", "6i", 0.1639, 0.8361, 0.681]], "relaxed_in": "r²SCAN+U (U = 2.5 eV on Fe)", "before_relaxation": {"source": "a calculated one from the Materials Project", "space_group": "P-3m1", "cell": {"a": 5.642, "c": 6.879}, "sites": [["Ba", "2d", "1/3", "2/3", 0.3353], ["La", "1a", 0, 0, 0], ["Fe", "1b", 0, 0, 0.5], ["Fe", "2d", "1/3", "2/3", 0.8336], ["O", "3e", 0.5, 0, 0], ["O", "6i", 0.1614, 0.8386, 0.6791]]}}, "values": {"formation_energy_eV_per_atom": -2.402, "energy_above_hull_meV_per_atom": 19, "band_gap_eV": 0.16, "gap_is_direct": false, "least_direct_gap_eV": 0.23, "density_g_per_cm3": 6.56, "volume_Å3_per_atom": 12.24, "magnetic_order": "antiferromagnetic", "kind_of_order_is_decided_in_this_method": true, "net_moment_μB_per_formula_unit": 0.0, "dimensions_of_bonding": 3, "is_polar": false, "nearest_neighbours_Å": {"Fe–O": 1.93, "La–O": 2.69, "Ba–O": 2.79}, "neighbours": {"Ba": "12 O (6 at 2.79, 3 at 2.80 and 3 at 2.86 Å) [BaO₁₂ cuboctahedron]", "La": "12 O (6 at 2.69 and 6 at 2.79 Å) [LaO₁₂ cuboctahedron]", "Fe1": "6 O at 2.01 Å [FeO₆ octahedron, angles 86 to 94°]", "Fe2": "6 O (3 at 1.93 and 3 at 1.98 Å) [FeO₆ octahedron, angles 88 to 94°]", "O1": "2 Fe at 1.98 Å (180° apart), 2 La at 2.79 Å and 2 Ba at 2.80 Å", "O2": "2 Fe at 1.93 and 2.01 Å (174° apart), 1 La at 2.69 Å and 3 Ba (2 at 2.79 and 1 at 2.86 Å)"}, "shortest_distances_of_other_pairs_Å": {"Ba–Fe": 3.38, "La–Fe": 3.41, "Ba–Ba": 3.92, "Fe–Fe": 3.93, "Ba–La": 3.95}, "lowest_mixture_of_other_formulas": [{"formula": "BaFeO3", "space_group": "R3m", "share_of_atoms": 0.667, "formation_energy_eV_per_atom": -2.208}, {"formula": "LaFeO3", "space_group": "Pnma", "share_of_atoms": 0.333, "formation_energy_eV_per_atom": -2.848, "structure_is_from": "the Materials Project"}], "energy_above_that_mixture_meV_per_atom": 19}, "notes_on_the_results": {"notes": ["Through its 12 O, Ba shares faces with 3 Ba, 3 La and 8 Fe, and corners with 9 Ba and 3 La. Through its 12 O, La shares faces with 6 Ba and 8 Fe, and corners with 6 Ba and 6 La. Through its 6 O, Fe1 shares faces with 6 Ba and 2 La, and corners with 6 Fe (Fe–O–Fe 174°). Through its 6 O, Fe2 shares faces with 5 Ba and 3 La, and corners with 6 Fe (Fe–O–Fe 174 to 180°).", "In its magnetic order, a distortion shifts atoms by up to 0.05 Å, which is averaged out in the structure that is given. Before that averaging, half of Fe2 has 6 O at 1.92 Å and half has 6 O (3 at 1.94 and 3 at 2.03 Å); Fe1 has 6 O (3 at 1.96 and 3 at 2.06 Å).", "Occupations of the d shells' natural orbitals, out of 1 for each spin, with U = 2.5 eV on Fe: Fe1, majority 1.00 × 3, 0.95 × 2 and minority 0.28 × 2, 0.12 × 3; half of Fe2, majority 1.00 × 3, 0.82 × 2 and minority 0.33 × 2, 0.18 × 3; half of Fe2, majority 1.00 × 3, 0.94 × 2 and minority 0.28 × 2, 0.13 × 2, 0.12.", "The electrons with a U may settle in several states, and this is the lowest that a search found in this cell."]}, "run_times": {"relaxation_and_ground_state": ["r²SCAN+U single point, 18 runs (spin-polarised): from 16 s to 62 s (both of those: 15 atoms, 4×4×4 k-mesh) on 4 vCPUs (AMD EPYC), summing to 10 min.", "r²SCAN+U single point, 20 runs (spin-polarised): from 8 s (15 atoms, 384 k-points, light settings) to 56 s (60 atoms, 96 k-points, light settings) on 16 vCPUs (AMD EPYC), summing to 7.7 min.", "r²SCAN+U search for the lowest filling of the orbitals, 4 runs (spin-polarised, light settings): from 17 s (15 atoms, 18 k-points) to 4.5 min (30 atoms, 9 k-points) on 4 vCPUs (AMD EPYC), summing to 7.2 min.", "r²SCAN+U relaxation, 8 runs (spin-polarised): from 22 s (15 atoms, 288 k-points, 6 steps) to 4.8 min (30 atoms, 120 k-points, 11 steps) on 16 vCPUs (AMD EPYC), summing to 13 min.", "r²SCAN+U single point (15 atoms, 144 k-points, light settings): 18 s on 4 vCPUs (AMD EPYC).", "r²SCAN+U single point with band energies, 2 runs (30 atoms, 144 k-points, spin-polarised): 34 s (bands at 23 k-points) and 58 s (bands at 57 k-points) on 16 vCPUs (AMD EPYC).", "Together these used 7.0 vCPU-hours."]}}